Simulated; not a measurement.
{"formula": "ZnTe", "space_group": "F-43m", "property": "Raman spectrum", "method": {"name": "harmonic modes at Γ, from force constants by displacements in r²SCAN+rVV10, and Born charges and Raman tensors by perturbation theory in r²SCAN, with Placzek's formula for a powder's areas at 532 nm and 300 K, off resonance", "program": "The DFT code for the Raman tensors, 0.2.0 for the vibrations, the Born charges and the permittivity, and 0.2.0 for the crystal's structure, with our own scripts for the modes, their symmetries and their areas", "known_error": "In our tests on 40 insulators, half of 110 measured Raman lines were met within 1.4%, and nine in ten within 7%; the line of largest area was the one that is measured strongest in 8 of 10 crystals (whose spectra we took from memory), and no efficiency was set against a measured one."}, "notes": ["Stability away from Γ wasn't calculated.", "The values leave out spin–orbit coupling.", "The remaining notes are on the crystal's structure and ground state.", "The gap in r²SCAN+rVV10 is typically 20 to 30% too narrow, by our tests.", "With spin–orbit coupling a gap in r²SCAN+rVV10 is usually too narrow, so it needn't be nearer the real one than the gap without."], "caution": "Some of these results are doubtful; see the notes after them.", "values": {"lines_allowed_by_symmetry": 1, "strongest_line_cm-1": 181, "strongest_line_percent_of_area": 100, "strongest_line_efficiency_1e-9_per_cm_per_sr": 11, "total_efficiency_1e-9_per_cm_per_sr": 11, "lines": [{"frequency_cm-1": 181, "symmetry": "T2", "area_percent_of_strongest": 100, "kinetic_energy_and_motion": "Zn 66%, Te 34%"}], "optical_modes_by_where_symmetry_allows_them": {"Raman and infrared": "T2"}, "mean_electronic_permittivity": 7.83}, "measured": ["The measured highest zone-centre phonon that isn't an LO mode is 177 cm⁻¹, at room temperature, by inelastic neutron scattering, on a composite of 16 twinned crystals (Vagelatos et al., The Journal of Chemical Physics, 1974).", "A measured frequency includes anharmonicity, which a harmonic one leaves out, and a mode that the measurement doesn't see can lie higher.", "Measured: electronic permittivity 7.3 (cubic, 300 K).", "Measured: electronic permittivity 7.28 (sphalerite).", "Measured: electronic permittivity 7.3 (optical dielectric constant)."], "structure": {"cell": {"a": 6.082}, "sites": [["Zn", "4a", 0, 0, 0], ["Te", "4c", 0.25, 0.25, 0.25]], "relaxed_in": "r²SCAN+rVV10", "starting_structure": "a measured one from the Crystallography Open Database"}, "ground_state": {"method": "r²SCAN+rVV10", "program": "dft", "energy_above_hull_meV_per_atom": 0, "magnetic_order": "none"}, "notes_on_the_results": {"notes": ["This crystal's measured lines, matched by symmetry and order, are as quoted by Mina et al. (arXiv:2610.40157).", "With a least direct gap of only 1.83 eV in r²SCAN+rVV10, the Raman strengths are rough, and in our test a gap of 1.2 eV gave ZnO the wrong strongest line. They grow fast as a gap narrows, so any error in the gap shows in them, and a laser of 2.33 eV that is near the real gap, or above it, gives other strengths, by resonance.", "Polar modes are given at their transverse frequencies, with only the Raman area that is scattered near those. Their longitudinal and oblique waves scatter at other frequencies, up to 207 cm⁻¹, and are left out of the lines, the total and the shares.", "The structure was relaxed with older ones. The vibrations, the Born charges and the permittivity have the older ones too."]}, "run_times": {"this_property": ["r²SCAN+rVV10 finite-difference Γ-point phonons with their ground state (2 atoms, 7×7×7 k-mesh): 22 s on 4 vCPUs (Intel Xeon).", "r²SCAN DFPT permittivity and Born charges with their ground state (2 atoms, 7×7×7 k-mesh, 8×8×8 k-mesh for the field's response in a reduced basis): 26 s on 4 vCPUs (Intel Xeon).", "r²SCAN DFPT Raman tensors and χ⁽²⁾ with their ground state (2 atoms, 6×6×6 k-mesh, further k-points of its own for the field's response): 21 s on 16 vCPUs (Intel Xeon).", "Together these used 8.9 vCPU-minutes."]}}